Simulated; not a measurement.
{"material": "amorphous SiO₂/largely crystalline HfO₂ with an oxide layer of 75% Sn and 25% Nd", "family": "dipole layers between amorphous silica and largely crystalline hafnia", "design": {"dopant": "Sn", "codopant": "Nd", "share": 25}, "added_cations_1e14_per_cm2": {"Nd": 1.81, "Sn": 5.44}, "method": "Learned potentials made this structure. NEP89 quenched the two films, and PET-MAD relaxed them, and then, with every mass set to 25 u, melted the middle of the stack at 5000 K, held it at 3200 K for 4.5 ps, cooled it to 1400 K in 9 ps and then to 100 K, and relaxed it. r²SCAN in our DFT code at 500 eV (PAW, Γ point, dipole correction) then relaxed it for up to 12 steps, towards 0.12 eV/Å. Atoms tagged 0 stayed where the potentials put them, and those tagged 2 moved as one body. The undoped stacks' and crystalline oxides' values were calculated beforehand in our DFT code, with the same PAW files. A threshold shift is the vacuum step of a blank, which is the same stack with a layer of HfO₂, less this stack's. The learned potential is poor for open 4f shells, so it melted La in place of Nd, and only the DFT relaxation tells the two apart. There Nd is trivalent, with its 4f electrons held in the core, so their levels are left out of the gap.", "check_against_measurements": "This method missed its check: for six elements, differences between mean shifts were 0.32 V off, where 0.25 was allowed and predicting no change gives 0.44. That supports a large change's direction, and not its size. The other quantities are unchecked. No measured shift was compared for Nd. No measured shift was compared for Sn.", "limits": "There is no silicon channel, gate metal or fixed charge, and the layer was put at the interface by hand. The potentials have no explicit long-range electrostatics. PET-MAD's energies favour large dipoles more than r²SCAN's do, so it probably exaggerates differences between layers. The slab's free faces can set its gap. The melt's height is fixed by an assumed volume for each oxide, which the added thickness mostly repeats.", "note": "This is one small glass. Its step scatters from glass to glass by 0.6 to 1.2 V, depending on the layer, so only the mean of many is a prediction. A state's shares are as our DFT code divides it among the atoms, and another division would give other shares.", "caution": "Some of these results are doubtful; see the notes after them.", "zero_of_the_shifts": "The blank only adds HfO₂ to HfO₂, which should shift nothing, yet its vacuum step lies 0.26 ± 0.05 V from that of the stack with no layer, for an unknown cause. So the zero of these shifts is unsure by about that much, and those from the blank were mostly more negative than the measured ones. This layer's mean shift is negative from the blank and positive from the stack with no layer, so the calculation doesn't show which way it moves a threshold.", "threshold_shift_of_all_cells_V": {"mean": -0.174, "standard_error": 0.07, "cells": 122, "mean_from_the_stack_with_no_layer": 0.072}, "r2SCAN": {"vacuum_step_hafnia_less_silica_eV": -1.329, "slab_gap_eV": 3.377, "highest_filled_state_shares": {"O": 0.94, "Si": 0.0, "Hf": 0.06, "Nd": 0.0, "Sn": 0.0}, "lowest_empty_state_shares": {"O": 0.58, "Si": 0.04, "Hf": 0.03, "Nd": 0.01, "Sn": 0.33}, "threshold_shift_V": 0.532, "largest_force_left_eV_per_angstrom": 0.103, "dopants": {"Nd": {"effective_coordination_number": 4.62, "oxygen_bond_angstrom": 2.338, "share_of_its_oxygens_on_Si": 0.4, "share_of_its_oxygens_on_Hf": 0.5}, "Sn": {"effective_coordination_number": 4.63, "oxygen_bond_angstrom": 1.991, "share_of_its_oxygens_on_Si": 0.36, "share_of_its_oxygens_on_Hf": 0.64}}, "Si_O_Si_bridges": 41, "oxygens_on_one_Si": 14, "O_O_bonds": 0}, "structure_from_the_learned_potentials": {"cell_angstrom": [10.5, 10.5, 29.0], "elements": "O Si O O Si O O O Si O O O Si Si O O Si O O Si Si Si O O O O O O O Si Si O O Si O Si Si O Si O O O O O O O Si O O Si O Si O Si O Si O O O Si O O O Si O O Si Si O O O O O O Hf O O Hf O Hf O Hf O O Hf O O O O O O Hf O O Hf Hf O O Hf O Hf O O O O O O Hf Hf Hf O Hf O Hf Hf O Hf O O O O Hf O O O Hf Hf O O Hf O O O Hf O O Hf O O O Hf O O O Nd O O O Sn Sn O Sn Sn O O O O Sn Nd O O O O Sn O O O", "tags": "11101001111001111000000001101101110011010000100011111010011010010000101122212222121121212211212111112211211111222112112211221221122212111222122111111111111111111111111", "positions_angstrom": [[2.903, 8.014, 12.431], [10.365, 10.488, 11.098], [5.955, 6.127, 9.051], [5.727, 4.44, 7.2], [1.441, 7.963, 11.702], [9.86, 3.636, 5.8], [4.069, 10.345, 7.539], [7.629, 7.826, 10.381], [8.795, 1.93, 12.941], [6.996, 3.929, 9.702], [5.882, 7.181, 12.258], [3.89, 1.062, 5.196], [5.192, 7.603, 5.984], [5.89, 1.014, 10.689], [1.139, 4.829, 10.041], [3.242, 5.758, 8.94], [1.67, 6.102, 9.172], [2.062, 2.992, 5.549], [9.553, 6.292, 5.958], [6.739, 4.906, 8.358], [4.602, 10.347, 5.994], [10.162, 10.208, 6.426], [0.714, 2.523, 7.736], [4.682, 3.587, 5.112], [3.867, 2.398, 7.455], [9.316, 9.644, 10.234], [2.244, 2.792, 11.392], [0.279, 1.008, 5.629], [9.059, 2.509, 9.122], [8.482, 8.654, 9.284], [3.622, 2.554, 5.835], [1.465, 7.39, 10.159], [4.848, 2.144, 11.299], [7.514, 7.406, 11.968], [6.201, 0.14, 6.161], [4.479, 6.776, 8.828], [0.125, 1.747, 15.252], [0.485, 1.156, 10.152], [4.22, 1.172, 8.481], [3.188, 0.992, 9.716], [7.399, 4.626, 5.224], [4.439, 8.884, 5.286], [8.222, 4.952, 7.671], [5.248, 6.187, 5.19], [5.698, 1.167, 9.08], [1.017, 6.368, 7.666], [5.783, 4.693, 5.607], [9.318, 7.638, 8.294], [8.673, 3.196, 11.836], [1.87, 4.368, 11.467], [5.655, 10.104, 11.403], [3.269, 1.615, 11.216], [9.734, 0.752, 12.369], [8.778, 4.847, 6.124], [8.175, 8.342, 13.06], [7.301, 9.563, 6.664], [8.658, 9.953, 5.885], [0.726, 4.368, 12.609], [0.385, 7.213, 12.645], [10.303, 7.266, 7.05], [7.409, 1.458, 10.826], [10.142, 0.188, 7.98], [4.367, 7.405, 7.355], [8.058, 2.864, 10.325], [7.586, 9.566, 8.266], [0.325, 8.695, 6.396], [10.347, 1.604, 8.748], [0.586, 2.57, 6.121], [3.233, 5.134, 11.795], [6.732, 8.081, 6.261], [1.008, 9.512, 11.597], [4.317, 8.049, 9.773], [8.795, 9.683, 21.874], [5.296, 6.96, 22.073], [1.797, 8.434, 23.458], [2.933, 8.351, 19.466], [3.538, 2.039, 23.882], [0.043, 0.598, 22.352], [5.289, 4.431, 21.876], [0.043, 5.847, 22.359], [6.924, 10.419, 16.212], [5.298, 8.434, 23.463], [0.254, 8.557, 19.367], [9.283, 5.338, 14.852], [7.044, 0.596, 22.36], [1.683, 2.026, 14.898], [7.042, 2.036, 23.888], [0.365, 3.264, 19.427], [0.046, 9.73, 23.826], [1.794, 6.96, 22.071], [8.085, 5.863, 12.09], [8.94, 4.285, 19.711], [1.792, 1.71, 22.066], [8.982, 0.087, 18.062], [8.79, 3.183, 23.463], [1.845, 9.843, 19.782], [3.425, 0.606, 20.238], [4.424, 5.359, 14.72], [7.046, 1.065, 18.237], [4.754, 5.299, 17.963], [1.79, 3.182, 23.46], [7.049, 9.73, 23.836], [4.548, 2.468, 16.636], [3.246, 3.319, 19.295], [3.545, 7.29, 23.882], [1.78, 0.808, 18.2], [5.147, 0.108, 18.028], [5.121, 4.259, 19.753], [5.306, 9.081, 16.673], [1.784, 4.635, 19.77], [0.042, 2.035, 23.884], [3.544, 5.847, 22.357], [8.795, 6.961, 22.072], [6.258, 1.575, 15.09], [3.791, 1.542, 18.478], [8.793, 1.713, 22.07], [10.368, 6.941, 18.197], [6.857, 7.764, 16.341], [3.548, 9.732, 23.834], [0.047, 7.288, 23.887], [7.448, 2.278, 16.64], [8.901, 9.478, 19.781], [5.301, 9.681, 21.877], [5.294, 1.709, 22.074], [7.004, 5.221, 19.903], [8.797, 8.434, 23.46], [7.043, 5.846, 22.361], [10.476, 5.666, 20.238], [10.11, 7.717, 16.524], [3.543, 0.596, 22.356], [7.033, 4.478, 23.837], [1.8, 9.681, 21.873], [8.413, 7.671, 18.959], [5.29, 3.184, 23.462], [7.288, 0.185, 20.096], [10.47, 0.446, 20.23], [6.964, 6.663, 18.001], [8.784, 4.433, 21.879], [7.048, 7.286, 23.888], [1.79, 4.431, 21.877], [8.485, 3.978, 16.03], [0.036, 4.478, 23.833], [3.539, 4.481, 23.834], [3.593, 5.668, 20.248], [5.216, 4.636, 12.799], [10.268, 0.223, 15.314], [8.491, 2.501, 19.028], [6.782, 3.671, 14.747], [3.584, 6.987, 18.276], [4.571, 8.504, 11.615], [5.478, 7.826, 18.514], [9.814, 5.612, 13.019], [5.173, 4.303, 16.122], [3.076, 0.506, 12.381], [4.619, 10.473, 15.103], [1.755, 5.973, 18.223], [9.154, 5.202, 17.904], [10.343, 1.593, 18.442], [8.755, 9.009, 15.222], [3.644, 8.018, 16.591], [9.576, 2.598, 14.249], [10.24, 2.602, 16.636], [7.474, 1.244, 13.562], [3.279, 1.146, 14.255], [6.93, 4.955, 16.893], [5.679, 2.462, 19.129], [4.679, 2.475, 13.973]]}, "structure_after_r2SCAN": {"cell_angstrom": [10.5, 10.5, 29.0], "elements": "O Si O O Si O O O Si O O O Si Si O O Si O O Si Si Si O O O O O O O Si Si O O Si O Si Si O Si O O O O O O O Si O O Si O Si O Si O Si O O O Si O O O Si O O Si Si O O O O O O Hf O O Hf O Hf O Hf O O Hf O O O O O O Hf O O Hf Hf O O Hf O Hf O O O O O O Hf Hf Hf O Hf O Hf Hf O Hf O O O O Hf O O O Hf Hf O O Hf O O O Hf O O Hf O O O Hf O O O Nd O O O Sn Sn O Sn Sn O O O O Sn Nd O O O O Sn O O O", "tags": "11101001111001111000000001101101110011010000100011111010011010010000101122212222121121212211212111112211211111222112112211221221122212111222122111111111111111111111111", "positions_angstrom": [[2.921, 8.122, 12.376], [10.344, 10.557, 11.123], [5.958, 6.131, 9.046], [5.727, 4.44, 7.2], [1.476, 8.087, 11.618], [9.86, 3.636, 5.8], [4.069, 10.345, 7.539], [7.653, 7.865, 10.39], [8.864, 2.117, 12.898], [6.992, 3.941, 9.687], [5.927, 7.278, 12.268], [3.89, 1.062, 5.196], [5.192, 7.603, 5.984], [5.892, 1.084, 10.685], [1.108, 4.999, 10.105], [3.235, 5.776, 8.947], [1.678, 6.195, 9.166], [2.062, 2.992, 5.549], [9.553, 6.292, 5.958], [6.739, 4.906, 8.358], [4.602, 10.347, 5.994], [10.162, 10.208, 6.426], [0.714, 2.523, 7.736], [4.682, 3.587, 5.112], [3.867, 2.398, 7.455], [9.334, 9.68, 10.239], [2.257, 2.923, 11.254], [0.279, 1.008, 5.629], [9.01, 2.474, 9.027], [8.504, 8.679, 9.282], [3.622, 2.554, 5.835], [1.531, 7.554, 10.062], [4.858, 2.234, 11.249], [7.563, 7.51, 11.992], [6.201, 0.14, 6.161], [4.479, 6.776, 8.828], [0.181, 2.114, 15.209], [0.45, 1.234, 10.179], [4.22, 1.172, 8.481], [3.195, 1.001, 9.726], [7.399, 4.626, 5.224], [4.439, 8.884, 5.286], [8.222, 4.952, 7.671], [5.248, 6.187, 5.19], [5.704, 1.171, 9.071], [1.017, 6.368, 7.666], [5.783, 4.693, 5.607], [9.318, 7.638, 8.294], [8.791, 3.286, 11.703], [1.931, 4.493, 11.461], [5.637, 10.192, 11.436], [3.279, 1.729, 11.181], [9.697, 0.818, 12.398], [8.778, 4.847, 6.124], [8.2, 8.504, 13.044], [7.301, 9.563, 6.664], [8.658, 9.953, 5.885], [0.84, 4.486, 12.657], [0.385, 7.311, 12.482], [10.303, 7.266, 7.05], [7.412, 1.521, 10.834], [10.142, 0.188, 7.98], [4.367, 7.405, 7.355], [8.079, 2.887, 10.264], [7.586, 9.566, 8.266], [0.325, 8.695, 6.396], [10.347, 1.604, 8.748], [0.586, 2.57, 6.121], [3.313, 5.228, 11.766], [6.732, 8.081, 6.261], [1.041, 9.637, 11.598], [4.37, 8.069, 9.759], [8.937, 10.278, 21.818], [5.437, 7.555, 22.017], [1.938, 9.029, 23.403], [3.11, 8.944, 19.43], [3.679, 2.634, 23.827], [0.184, 1.193, 22.297], [5.43, 5.026, 21.82], [0.184, 6.442, 22.304], [7.049, 10.862, 16.12], [5.44, 9.029, 23.408], [0.398, 9.145, 19.261], [9.412, 5.654, 14.822], [7.185, 1.191, 22.304], [1.748, 2.388, 14.887], [7.183, 2.631, 23.832], [0.501, 3.841, 19.34], [0.187, 10.324, 23.77], [1.935, 7.555, 22.015], [8.11, 5.96, 12.141], [9.078, 4.866, 19.671], [1.934, 2.305, 22.011], [9.09, 0.652, 18.055], [8.931, 3.778, 23.408], [1.989, 10.416, 19.732], [3.552, 1.198, 20.181], [4.494, 5.805, 14.648], [7.157, 1.624, 18.257], [4.91, 5.874, 17.919], [1.932, 3.777, 23.404], [7.19, 10.325, 23.78], [4.647, 3.019, 16.6], [3.388, 3.9, 19.246], [3.687, 7.885, 23.827], [1.914, 1.377, 18.136], [5.288, 0.675, 17.998], [5.257, 4.832, 19.711], [5.444, 9.602, 16.674], [1.918, 5.21, 19.712], [0.184, 2.63, 23.828], [3.685, 6.442, 22.302], [8.936, 7.556, 22.016], [6.304, 2.025, 15.076], [3.913, 2.121, 18.411], [8.934, 2.308, 22.015], [10.482, 7.51, 18.108], [6.966, 8.252, 16.28], [3.689, 10.327, 23.778], [0.188, 7.883, 23.831], [7.521, 2.738, 16.601], [9.048, 10.025, 19.738], [5.442, 10.276, 21.822], [5.435, 2.304, 22.018], [7.143, 5.792, 19.849], [8.938, 9.029, 23.405], [7.184, 6.44, 22.305], [10.612, 6.238, 20.179], [10.122, 8.216, 16.433], [3.684, 1.191, 22.301], [7.175, 5.073, 23.782], [1.941, 10.276, 21.817], [8.549, 8.224, 18.911], [5.431, 3.779, 23.406], [7.43, 0.75, 20.082], [10.614, 1.025, 20.183], [7.109, 7.184, 17.944], [8.926, 5.028, 21.824], [7.189, 7.881, 23.832], [1.932, 5.026, 21.821], [8.579, 4.423, 16.068], [0.177, 5.073, 23.778], [3.68, 5.076, 23.778], [3.726, 6.26, 20.185], [5.29, 4.894, 12.802], [10.295, 0.602, 15.319], [8.63, 3.093, 18.956], [6.826, 4.102, 14.721], [3.716, 7.548, 18.252], [4.606, 8.559, 11.584], [5.636, 8.37, 18.485], [9.892, 5.712, 12.965], [5.284, 4.843, 16.082], [3.051, 0.717, 12.429], [4.678, 10.954, 15.158], [1.883, 6.553, 18.168], [9.264, 5.755, 17.857], [10.473, 2.141, 18.398], [8.764, 9.431, 15.102], [3.766, 8.548, 16.556], [9.657, 2.88, 14.134], [10.312, 3.046, 16.556], [7.487, 1.595, 13.542], [3.319, 1.506, 14.215], [7.051, 5.454, 16.853], [5.813, 3.042, 19.089], [4.712, 2.832, 13.89]]}, "notes_on_the_results": {"known_limit": "Where our DFT code holds a lanthanide's 4f shell in the core, it uses pslibrary's PAW files with an added f projector. That projector was set by agreement with VASP, so a repeat in VASP isn't wholly independent. "}, "run_times": ["melt and quench of 2 cells with the learned potential PET-MAD, 64 runs (167 atoms): 2,183 to 5,127 s each on 4 vCPUs (AMD EPYC, Intel Xeon).", "r²SCAN relaxation in our DFT code, 128 runs (167 atoms): 126 to 1,354 s each on 16 vCPUs (AMD EPYC, Intel Xeon).", "HSE06 single point in our DFT code, 3 runs (167 atoms): 932 to 1,155 s each on 16 vCPUs (Intel Xeon)."]}